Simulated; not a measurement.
{"formula": "AgRuF5", "space_group": "C2/c", "property": "effective masses", "method": {"name": "r²SCAN without spin–orbit coupling or phonons, as the bare bands' conductivity masses, averaged over each edge's carriers at 300 K", "program": "The DFT code and BoltzTraP2 26.3.1", "known_error": "We have no test on magnets or on bands as narrow as its electrons' and holes', whose masses depend strongly on the functional, and whose real carriers often hop as small polarons."}, "notes": ["A carrier's mass is the harmonic mean over directions.", "The distance to the next band is the least at one k-point, among the states within 0.1 eV of the edge.", "The moments are held in their order, which a real crystal may have lost at 300 K. Another order, even of nearly the same energy, can halve or double a heavy mass.", "Values are capped at 50 mₑ. A heavier mass is only rough, and the interpolation's noise can make it far too light.", "Coordinates of k are in the reciprocal axes of the conventional cell.", "The remaining notes are on the crystal's structure and ground state.", "r²SCAN can choose the wrong magnetic order, or give one to a crystal that really has none."], "caution": "Some of these results are doubtful; see the notes after them.", "values": {"electron_mass_mₑ": 41, "electron_masses_by_direction_mₑ": {"along c": 15, "normal to the bc plane": "over 50", "along b": "over 50"}, "electron_density_of_states_mass_mₑ": 25, "effective_density_of_conduction_states_at_300_K_per_cm3": 3.1e+21, "conduction_bottom_at": "zone-boundary point k = (0, 0, 0.5)", "distance_to_the_next_conduction_band_of_its_spin_eV": 0.26, "hole_mass_mₑ": 9.4, "hole_masses_by_direction_mₑ": {"along b": 3.7, "at 15° from the normal to the ab plane": 27, "at 15° from a": "over 50"}, "hole_density_of_states_mass_mₑ": 16, "effective_density_of_valence_states_at_300_K_per_cm3": 1.7e+21, "valence_top_at": "near k = (0.59, 0.01, 0.15)", "distance_to_the_next_valence_band_of_its_spin_eV": 0.23}, "structure": {"cell": {"a": 9.015, "b": 6.755, "c": 7.583, "beta": 111.43}, "sites": [["Ag", "4e", 0, 0.4711, 0.25], ["Ru", "4a", 0, 0, 0], ["F", "4e", 0, 0.0874, 0.25], ["F", "8f", 0.0519, 0.2776, 0.9847], ["F", "8f", 0.2158, 0.0645, 0.6117]], "relaxed_in": "r²SCAN", "starting_structure": "a calculated one from the Alexandria database"}, "ground_state": {"method": "r²SCAN", "program": "dft", "energy_above_hull_meV_per_atom": 15, "magnetic_order": "antiferromagnetic"}, "notes_on_the_results": {"notes": ["Electrons, whose edge lies at the zone-boundary point k = (0, 0, 0.5): 15.3 mₑ along c, 170 normal to the bc plane and 360 along b, with a harmonic mean of 40.5. Their density-of-states mass, with all bands and valleys, is 24.8 mₑ. At the edge's own wavevector, the next band of its spin lies 0.36 eV higher. Among the states within 0.1 eV of the edge, that vertical distance falls to about 0.26 eV.", "The valence band comes within 0.02 eV of its top at the zone-boundary point k = (0, 0, 0.5) too.", "Holes, whose edge lies at a point near k = (0.59, 0.01, 0.15): 3.74 mₑ along b, 27.0 at 15° from the normal to the ab plane and 61 at 15° from a, with a harmonic mean of 9.35. Their band comes within 0.02 eV of that edge at the zone-boundary point k = (0, 0, 0.5), where the gap counts as direct. Their density-of-states mass, with all bands and valleys, is 16.3 mₑ. At the edge's own wavevector, the next band of its spin lies 0.40 eV lower. Among the states within 0.1 eV of the edge, that vertical distance falls to about 0.23 eV.", "HSE06 puts the valence top at zone-boundary point k = (1, 0, 0), so the holes' masses may differ from these.", "The gap of these bands, 0.75 eV, is well under HSE06's, 2.27, so their edges may be other states than the real ones, or have other shapes.", "The remaining notes are on the crystal's structure and ground state.", "The crystal lies 15 meV per atom above another structure of this formula, one built by analogy with a form of AgGeF₅, in space group C2/c too but with its atoms arranged differently.", "Without a U, the gap in r²SCAN of a compound with moments on an open d shell can be several times too narrow.", "The ground state leaves out spin–orbit coupling, which is strong on Ru, and can change or remove the moments, and with them the order and any gap."]}, "run_times": {"this_property": ["r²SCAN single point with band energies, 5 runs (14 atoms, 192 k-points, spin-polarised): from 16 s (bands at 1 k-point) to 41 s (bands at 307 k-points) on 16 vCPUs (AMD EPYC), summing to 2.6 min.", "BoltzTraP2, band interpolation and Boltzmann transport (14 atoms, 10 bands, 388 irreducible k-points): 7 s on 4 vCPUs (AMD EPYC).", "Together these used 43 vCPU-minutes."]}}